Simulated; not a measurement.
{"formula": "Rb2LaSmO4", "space_group": "P2/m", "property": "relaxed structure and formation energy", "method": {"name": "r²SCAN", "program": "our DFT code", "known_error": "On compounds of trivalent lanthanides with 4f in the core in our tests, it missed measured volumes by 1.5% and five formation enthalpies by 0.1 eV per atom on average. Its competing phases and elements may have used any of our builds. Put on one zero, their energies agreed within 0.13 meV per atom in nine of ten, but about one magnetic run in fifty ended in another state."}, "notes": ["A learned potential took the relaxation's first steps, and DFT finished it. No distortion of lower symmetry was looked for, except any that an order of spins or orbitals brings, so the crystal may be unstable against one.", "The hull is built from a list of measured and predicted phases of these elements, in the same method. Most of those were relaxed by a learned potential and then loosely by DFT, which in a few left the potential's cell as it was.", "A label such as Rb1 counts that element's sites, in the structure's order.", "The formation energy is relative to bcc Rb, double hcp La, rhombohedral Sm and O₂ molecules.", "Our list of phases has no other structure of this formula, so none was compared.", "Sm is calculated as trivalent, with its 4f electrons held in the core, so their moment and levels are left out. Its PAW file is pslibrary's, regenerated with an added f projector that was set by agreement with VASP.", "Holding 4f in the core leaves false steps in formation energy from one lanthanide to the next. In our tests against measurement, and relative to La₂O₃, the sesquioxides in plain r²SCAN are bound too weakly by 0.4 eV for each Pr, 0.25 for Nd and 0.1 for Sm, and too strongly by up to 0.1 for Tb to Er and 0.2 for Tm. Gd's and Lu's, with 4f in the valence, are 0.15 and 0.2 too weak on that scale. The steps are smaller in alloys. The energy above the hull mostly cancels these steps. A frozen 4f shell overstates the lanthanides' contraction. In our r²SCAN tests against measured cells, insulators' volumes were typically 2% too large with Pr or Nd and 1 to 2% too small with Dy to Tm, against 0.5% too large with Y, La or Lu. Sm's empty 4f level may really lie below the conduction band, and narrow the gap.", "The gap in r²SCAN is usually too narrow, unless a real 4f level lies inside it."], "structure": {"cell": {"a": 6.342, "b": 3.657, "c": 6.874, "beta": 107.92}, "sites": [["Rb", "1a", 0, 0, 0], ["Rb", "1e", 0.5, 0.5, 0], ["La", "1f", 0, 0.5, 0.5], ["Sm", "1g", 0.5, 0, 0.5], ["O", "2m", 0.2352, 0, 0.6815], ["O", "2n", 0.2801, 0.5, 0.3191]], "relaxed_in": "r²SCAN", "before_relaxation": {"source": "a calculated one from the Alexandria database", "space_group": "P2/m", "cell": {"a": 6.378, "b": 3.682, "c": 6.932, "beta": 107.87}, "sites": [["Rb", "1a", 0, 0, 0], ["Rb", "1e", 0.5, 0.5, 0], ["La", "1f", 0, 0.5, 0.5], ["Sm", "1g", 0.5, 0, 0.5], ["O", "2m", 0.2334, 0, 0.6798], ["O", "2n", 0.2794, 0.5, 0.3204]]}}, "values": {"formation_energy_eV_per_atom": -2.839, "energy_above_hull_meV_per_atom": 5, "band_gap_eV": 3.7, "gap_is_direct": true, "least_direct_gap_eV": 3.7, "density_g_per_cm3": 5.74, "volume_Å3_per_atom": 18.96, "magnetic_order_without_4f_moments": "none", "dimensions_of_bonding": 3, "is_polar": false, "nearest_neighbours_Å": {"Sm–O": 2.38, "La–O": 2.45, "Rb–O": 2.94}, "neighbours": {"Rb1": "6 O (4 at 2.99 and 2 at 3.00 Å) [RbO₆ octahedron, angles 76 to 104°]", "Rb2": "6 O (2 at 2.94 and 4 at 2.95 Å) [RbO₆ octahedron, angles 75 to 105°]", "La": "6 O (4 at 2.45 and 2 at 2.46 Å) [LaO₆ octahedron, angles 81 to 99°]", "Sm": "6 O (2 at 2.38 and 4 at 2.40 Å) [SmO₆ octahedron, angles 81 to 99°]", "O1": "1 Sm at 2.38 Å, 2 La at 2.45 Å and 3 Rb (2 at 2.95 and 1 at 3.00 Å)", "O2": "2 Sm at 2.40 Å, 1 La at 2.46 Å and 3 Rb (1 at 2.94 and 2 at 2.99 Å)"}, "shortest_distances_of_other_pairs_Å": {"Rb–Rb": 3.66, "La–La": 3.66, "Sm–Sm": 3.66, "La–Sm": 3.66, "Rb–La": 3.89, "Rb–Sm": 3.89}, "lowest_mixture_of_other_formulas": [{"formula": "RbLaO2", "space_group": "R-3m", "share_of_atoms": 0.5, "formation_energy_eV_per_atom": -2.827, "structure_is_from": "the Materials Project"}, {"formula": "RbSmO2", "space_group": "R-3m", "share_of_atoms": 0.5, "formation_energy_eV_per_atom": -2.862, "structure_is_from": "the Materials Project"}], "energy_above_that_mixture_meV_per_atom": 5}, "notes_on_the_results": {"notes": ["Through its 6 O, La shares edges with 2 La and 4 Sm. Through its 6 O, Sm shares edges with 4 La and 2 Sm. That count leaves out Rb.", "No moments survive from a start with parallel spins.", "The band gap is direct, at the zone-boundary point k = (0.5, 0.5, −0.5). Here k is in the reciprocal axes of the conventional cell."]}, "run_times": {"relaxation_and_ground_state": ["The learned potential PET-OMat, first guess at the structure, which DFT may not use (8 atoms): 12 s on 4 vCPUs (AMD EPYC).", "Our DFT code, r²SCAN single point, 2 runs (8 atoms): 15 s (240 k-points) and 16 s (60 k-points, spin-polarised) on 4 vCPUs (Intel Xeon).", "Our DFT code, r²SCAN relaxation (8 atoms, 60 k-points, 5 steps): 15 s on 4 vCPUs (Intel Xeon).", "Our DFT code, r²SCAN single point with band energies, 2 runs (8 atoms, 60 k-points): 14 s (bands at 25 k-points) and 21 s (bands at 137 k-points) on 4 vCPUs (Intel Xeon).", "Together these used 6.2 vCPU-minutes."]}}